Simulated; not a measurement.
{"formula": "LaYS2F2", "space_group": "P4mm", "property": "elastic stiffness", "method": {"name": "r²SCAN, from the stresses under strains of about 1% with the atoms relaxed, at 0 K", "program": "dft", "known_error": "In our tests of r²SCAN on semiconductors and insulators without moments, the bulk modulus was typically 6% from the measured one (167 crystals), and the shear modulus 4%, mostly too high (57)."}, "notes": ["The constants are the independent ones, in Voigt's notation, with x along a and y in the plane of a and b.", "The first three moduli are a polycrystal's, as Hill's means of Reuss's and Voigt's bounds, and they give the sound speeds and the Debye temperature. The hydrostatic bulk modulus is a single crystal's, in the limit of zero pressure. The minimum conductivity is Cahill's estimate of what vibrations alone would carry in the same solid fully disordered, at high temperature, and isn't the crystal's.", "An elastically stable crystal can still have unstable vibrations.", "The remaining notes are on the crystal's structure and ground state.", "The gap in r²SCAN is typically 20 to 30% too narrow, by our tests."], "structure": {"cell": {"a": 3.919, "c": 6.918}, "sites": [["La", "1a", 0, 0, 0], ["Y", "1b", 0.5, 0.5, 0.4581], ["S", "1a", 0, 0, 0.5713], ["S", "1b", 0.5, 0.5, 0.8659], ["F", "2c", 0.5, 0, 0.2359]], "relaxed_in": "r²SCAN", "starting_structure": "a calculated one from the Open Quantum Materials Database"}, "values": {"bulk_modulus_GPa": 105, "shear_modulus_GPa": 50.4, "young_modulus_GPa": 130, "poisson_ratio": 0.29, "elastically_stable": true, "elastic_constants_GPa": {"C11": 171, "C12": 70.1, "C13": 77.1, "C33": 157, "C44": 49.3, "C66": 64.0}, "density_g_per_cm3": 5.16, "hydrostatic_bulk_modulus_GPa": 105, "bulk_modulus_bounds_GPa": [105, 105], "shear_modulus_bounds_GPa": [49.9, 50.9], "universal_anisotropy_index": 0.1, "bulk_over_shear_modulus": 2.09, "young_moduli_along_x_y_z_GPa": [126, 126, 107], "linear_compressibilities_along_x_y_z_per_TPa": [3.07, 3.07, 3.36], "longitudinal_sound_speed_km_per_s": 5.78, "transverse_sound_speed_km_per_s": 3.13, "mean_sound_speed_km_per_s": 3.49, "debye_temperature_K": 398, "minimum_lattice_thermal_conductivity_W_per_m_K": 0.99}, "ground_state": {"method": "r²SCAN", "program": "dft", "energy_above_hull_meV_per_atom": 32, "magnetic_order": "none"}, "run_times": {"this_property": ["r²SCAN relaxation in a fixed cell for the elastic constants, 5 runs (6 atoms, 192 k-points): from 13 s (2 steps) to 22 s (4 steps) on 4 vCPUs (AMD EPYC), summing to 85 s."]}}